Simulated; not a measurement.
{"title": "HBr turning OH into H₂O, on bare α-Al₂O₃(1-102) (after 1 HBr)", "sort": "an anion's removal by an acid", "process": "chemical etching, by neutral molecules or atoms in a vacuum, with no ions, light or solvent", "equation": "*Al + *OH + HBr(g) → *Al–Br + H₂O(g)", "notation": "A star marks an atom that is bound to the rest of the solid, a dot a dangling bond, and (g) one molecule or atom in the gas. A cation is written with every halogen that touches it, shared ones included, and without its other anions, so that isn't its valence.", "surface": "bare α-Al₂O₃(1-102). The surface had already been through *Al + *O + HBr(g) → *Al–Br + *O–H. Each earlier step gave the lowest such product that a search found, whatever its barrier.", "molecules": ["HBr, hydrogen bromide"], "series": [{"series": "A molecule parts over two of the surface's atoms (the etchant: HBr; the proton's relay: none; the earlier steps: 1 × HBr on one anion; the atoms to which its halves are drawn: a cation and OH)", "what_changes": "the surface and its site", "here": "bare α-Al₂O₃(1-102); Al and OH"}, {"series": "A molecule parts over two of the surface's atoms (the etchant: HX; the proton's relay: none; the surface: bare α-Al₂O₃(1-102); the earlier steps: 1 × HX on one O; the atoms to which its halves are drawn: Al and OH)", "what_changes": "the halogen X", "here": "Br"}], "method": {"slab": "The slab was cut from the bulk crystal, with 3 layers of five planes, of which the lowest is held. Its back is bare and relaxed. For this record DFT relaxed all but the 50 held atoms of the slab's 152 (Al₆₀HO₉₀Br), in a periodic cell of 10.80 by 11.29 Å at 87° (1.22 nm²) that is 25 Å high. The cell's sides and the held atoms' places were set beforehand, with our DFT code, another plane-wave PAW code.", "dft": "Plane-wave PAW DFT in VASP 6.6.1, with a cutoff of 500 eV, the Γ point alone, Gaussian smearing of 0.01 eV and a dipole correction. Each gas is one molecule in a box, at the same cutoff. The PAW datasets are VASP's Al, Br_GW, H_GW and O_GW_new, whose projectors are applied in real space on slabs. Structures were converged on r²SCAN+rVV10's own forces, to 0.03 eV/Å unless a doubt says otherwise, by our optimiser, in which a learned potential only chooses the next point. Each energy is then a single point from a fresh start, with its total moment held at a whole number. Where a closed shell on a slab had orbitals that polarise easily, or a narrow gap, a start with opposed moments was tried too, and a triplet if that won, if the gap was narrow or, in r²SCAN+rVV10, if one atom had filled and empty levels close together. A molecule with a small gap was tried at other total moments. Other methods began from r²SCAN+rVV10's moments, and on a slab kept an open shell's total. The lowest state is given, and that search can miss a lower one. The values in HSE06-D3(BJ), rev-vdW-DF2 and RPBE are such single points on r²SCAN+rVV10's structures, and not those methods' own minima or saddles. RPBE has no dispersion term, so can put a state that dispersion binds, as it does a large adsorbed molecule, far too high. Short launches in RPBE start each run, seed its spins, and print the charges of r²SCAN+rVV10's orbitals, which they then hold still. Their energies and forces, of which VASP can warn, aren't used. HSE06's exact exchange is on VASP's coarser grid (PRECFOCK = Fast), which by an estimate puts about 1% of such cases off by 0.02 to 0.05 eV, or over 10% of a small value.", "search": "Paths were searched with the potential PET-MAD (PET-MAD-S 1.6, learned from r²SCAN without spin), with D3(BJ) added. From 4 choices of reacting atoms it relaxed 328 poses with the bonds half made, tried to climb from 6 of them to saddles, and drove the bonds from 78 other starts, and found 2 paths, repeats included. The choices were of these sorts: over two bonded atoms; over two atoms that aren't bonded. 3 of the lowest paths were then tried in DFT. The record gives one that runs downhill from the gas if there is one, and otherwise the lowest, preferring those without side reactions. Each saddle has a negative curvature in DFT, and was followed down on both sides. A lower path, or another reaction altogether, may exist. Any barrier between the gas and the path's start wasn't searched for in DFT. Beside those counts, a second search from 24 new starts, with another learned potential, offered DFT one further path. The lowest product was also sought by a second search, from new starts.", "zero_point_terms": "They are harmonic, from the vibrations of 17 atoms at and around the reacting bonds, with all the others held. DFT's are from central differences of 0.03 Å, which soften the turning of an X–H, so that a free H₂'s or HF's reads up to about 200i cm⁻¹. "}, "known_errors": ["This sort of step hasn't been checked against measurements. Where 17 saddles from the same search were set against experiments, mostly for small molecules on silicon and metals, r²SCAN+rVV10's energy from the gas was off by 0.38 eV on average (70% of their mean size), and too low in 16. These checks, and any counts of repeated searches, are from calculations in our DFT code, another code. The quickest 26 of 28 steps that were searched afresh in both codes had the same sort of outcome, though in one a search found only a part of the path. Their r²SCAN+rVV10 barriers and other energies differed by a mean 0.018 eV (under 2%), and by at most 0.05 eV but for two reaction energies (0.13 and 0.28 eV), whose searches probably found different products. The other 2 weren't compared.", "In a random 44 steps with a whole barrier, a harder search from another seed moved that by a mean 0.04 eV (3%), and lowered no highest saddle by over 0.05 eV, but in two it found only a barrier 0.3 or 0.5 eV (5 or 48%) higher. Of eight with a partial or stray path, it lowered one by 1.05 eV (75% of those barriers' mean). Of 11 with no barrier, it gave a saddle in one. ", "Energies are electronic ones, extrapolated to no smearing, with no zero-point, thermal or entropy terms and no spin–orbit coupling. They hold for this slab and coverage, and the slab's size wasn't varied for this case.", "A surface that earlier steps prepared may not be in its lowest form. "], "doubts": ["Some of these results are doubtful; see the notes after them."], "reacting_bonds": {"mechanism_searched": "The molecule's Br goes to Al. Its H goes to OH, which leaves as H₂O.", "site_and_mechanism": "over two bonded atoms", "bonds_to_form": ["Al136–Br153", "O141–H154"], "bonds_to_break": ["Br153–H154"], "bonds_free_to_break_or_stay": ["O141–Al111", "O141–Al131", "O141–Al136"]}, "outcome": "One saddle was found on the path. The step's largest rise is from the adsorbed complex to the products apart. Once what leaves is taken away, Br153 moves by 2.3 Å and bonds to Al131. No path with both motions was calculated, and one may rise higher.", "values": [{"quantity": "barrier, for a later part of the step", "definition": "The energy of the saddle less that of the adsorbed complex. The path itself starts 0.47 eV above the latter, and no barrier between those two was calculated.", "eV": {"r²SCAN+rVV10": 0.96, "HSE06-D3(BJ)": 0.94, "rev-vdW-DF2": 0.9, "RPBE": 0.8}, "agreement": "The slab's 3 methods with dispersion span 0.06 eV, or 6% of r²SCAN+rVV10's value.", "zero_point_term_to_add_eV": {"r²SCAN+rVV10": -0.01}}, {"quantity": "saddle's energy from the gas, for a later part of the step", "definition": "The energy of the saddle less that of the reactants apart. It's negative where the saddle lies below the gas's level.", "eV": {"r²SCAN+rVV10": 0.11, "HSE06-D3(BJ)": 0.06, "rev-vdW-DF2": 0.13, "RPBE": 0.6}, "agreement": "The slab's 3 methods with dispersion agree on the sign, and span 0.07 eV, or 64% of r²SCAN+rVV10's value. RPBE, without dispersion, has the same sign as r²SCAN+rVV10.", "zero_point_term_to_add_eV": {"r²SCAN+rVV10": 0.0}}, {"quantity": "reverse barrier, for a part of the step", "definition": "The energy of the saddle less that of the path's end.", "eV": {"r²SCAN+rVV10": 0.54, "HSE06-D3(BJ)": 0.63, "rev-vdW-DF2": 0.5, "RPBE": 0.63}, "agreement": "The slab's 3 methods with dispersion span 0.13 eV, or 24% of r²SCAN+rVV10's value.", "zero_point_term_to_add_eV": {"r²SCAN+rVV10": -0.13}}, {"quantity": "largest rise", "definition": "Each method's own largest rise from one state to a later one, between the reactants and the products, among the states that it calculated. In r²SCAN+rVV10 it's from the adsorbed complex to the products apart.", "eV": {"r²SCAN+rVV10": 1.9, "HSE06-D3(BJ)": 1.65, "rev-vdW-DF2": 1.71, "RPBE": 1.06}, "agreement": "The slab's 3 methods with dispersion span 0.25 eV, or 13% of r²SCAN+rVV10's value.", "zero_point_term_to_add_eV": {"r²SCAN+rVV10": 0.01}}, {"quantity": "adsorption energy", "definition": "The energy of the adsorbed complex less that of the reactants apart. It's negative where the gas binds, before it reacts. Only places near the reacting sites were searched.", "eV": {"r²SCAN+rVV10": -0.85, "HSE06-D3(BJ)": -0.88, "rev-vdW-DF2": -0.77, "RPBE": -0.2}, "agreement": "The slab's 3 methods with dispersion agree on the sign, and span 0.11 eV, or 13% of r²SCAN+rVV10's value. RPBE, without dispersion, has the same sign as r²SCAN+rVV10.", "zero_point_term_to_add_eV": {"r²SCAN+rVV10": 0.02}}, {"quantity": "reaction energy", "definition": "The energy of the products apart less that of the reactants apart. It's negative where the step releases energy. The surface after was relaxed from this path's end, and may not be in its lowest form.", "eV": {"r²SCAN+rVV10": 1.04, "HSE06-D3(BJ)": 0.77, "rev-vdW-DF2": 0.94, "RPBE": 0.86}, "agreement": "The slab's 3 methods with dispersion agree on the sign, and span 0.27 eV, or 26% of r²SCAN+rVV10's value. RPBE, without dispersion, has the same sign as r²SCAN+rVV10.", "zero_point_term_to_add_eV": {"r²SCAN+rVV10": 0.03}}, {"quantity": "reaction energy before anything leaves", "definition": "The energy of the path's end less that of the reactants apart.", "eV": {"r²SCAN+rVV10": -0.43, "HSE06-D3(BJ)": -0.57, "rev-vdW-DF2": -0.38, "RPBE": -0.03}, "agreement": "The slab's 3 methods with dispersion agree on the sign, and span 0.19 eV, or 44% of r²SCAN+rVV10's value.", "zero_point_term_to_add_eV": {"r²SCAN+rVV10": 0.13}}, {"quantity": "desorption energy of what leaves", "definition": "The energy of the products apart less that of the path's end. It includes the surface's relaxation afterwards, and no barrier to it was searched for.", "eV": {"r²SCAN+rVV10": 1.48, "HSE06-D3(BJ)": 1.33, "rev-vdW-DF2": 1.32, "RPBE": 0.89}, "agreement": "The slab's 3 methods with dispersion agree on the sign, and span 0.16 eV, or 11% of r²SCAN+rVV10's value. RPBE, without dispersion, has the same sign as r²SCAN+rVV10.", "zero_point_term_to_add_eV": {"r²SCAN+rVV10": -0.11}}], "notes": ["A separate search over sites and conformers found no product of this equation alone that lies more than 0.05 eV below this path's."], "states": {"about": "All of these are r²SCAN+rVV10's, unless a key names another method. An atom's number is its place in the cell, and a bonded neighbour is any atom within about 1.3 times the sum of the covalent radii, which at a saddle can be a mere contact. Energies count from the surface before the step, with any arriving gas far away. An imaginary wavenumber is from DFT's curvature along a direction that the optimiser's model gave, so its size is roughly a lower limit. Stiff vibrations are the harmonic ones above 1300 cm⁻¹, of the atoms around the reacting bonds alone. A slab's gap and edges are those of the whole thin slab at its k-points, surface states and underside included, so they aren't the material's own. Where a molecule has no bound empty level, its LUMO is a state of its box. The dipole is the whole cell's, and is positive where its positive end is on top. Bader's charges are from VASP's smooth valence density, in basins that critic2 found, and in tests lay up to 0.23 e from those of our DFT code (about 6% of Si's, and 10% of H's). ", "in_order": [{"state": "the surface before the step", "is": "a minimum", "lengths_Å": {"O141–Al111": 2.15, "O141–Al131": 1.85, "O141–Al136": 1.97}, "stiff_vibrations_per_cm": [3147], "bonded_neighbours_Å": {"Al111": "O99 1.82, O129 1.84, O101 1.87, O124 1.94, O106 2.00, O141 2.15", "Al131": "O146 1.81, O101 1.84, O141 1.85, O121 1.85, O126 1.90", "Al136": "O147 1.77, O130 1.84, O106 1.85, O124 1.92, O141 1.97", "O141": "H152 1.00, Al131 1.85, Al136 1.97, Al111 2.15"}, "bader_charges_e": {"Al111": 2.51, "Al131": 2.5, "Al136": 2.5, "O141": -1.54}, "gap_eV": {"r²SCAN+rVV10": 4.66, "HSE06-D3(BJ)": 5.43}, "band_edges_from_the_vacuum_eV": {"r²SCAN+rVV10": {"highest_filled": -6.98, "lowest_empty": -2.32}, "HSE06-D3(BJ)": {"highest_filled": -7.56, "lowest_empty": -2.14}}, "dipole_e_Å": -0.37}, {"state": "the arriving gas", "is": "a molecule of HBr", "lengths_Å": {"Br153–H154": 1.42}, "stiff_vibrations_per_cm": [2650], "bonded_neighbours_Å": {"Br153": "H154 1.42", "H154": "Br153 1.42"}, "bader_charges_e": {"Br153": -0.13, "H154": 0.13}, "homo_lumo_gap_eV": {"r²SCAN+rVV10": 6.77, "HSE06-D3(BJ)": 7.31}}, {"state": "the adsorbed complex", "is": "a minimum off the path, the lowest that was found with the gas whole, which may lie at another site", "energy_eV": -0.85, "lengths_Å": {"Br153–H154": 1.61, "Br153–Al136": 2.55, "H154–Br151": 1.79}, "stiff_vibrations_per_cm": [3498], "bonded_neighbours_Å": {"Al136": "O147 1.78, O130 1.86, O106 1.97, O124 1.98, O141 2.01, Br153 2.55", "Br151": "H154 1.79, Al134 2.53", "Br153": "H154 1.61, Al136 2.55", "H154": "Br153 1.61, Br151 1.79"}, "bader_charges_e": {"Al136": 2.49, "Br151": -0.59, "Br153": -0.47, "H154": 0.27, "sum over the atoms from the gas": -0.2}, "gap_eV": {"r²SCAN+rVV10": 4.73, "HSE06-D3(BJ)": 5.7}, "dipole_e_Å": -0.22, "other_bonds_since_the_reactants": "Br151–H154 formed"}, {"state": "the path's start", "is": "a minimum", "energy_eV": -0.39, "lengths_Å": {"Al136–Br153": 2.69, "O141–H154": 3.29, "Br153–H154": 1.43, "O141–Al111": 2.19, "O141–Al131": 1.87, "O141–Al136": 2.0}, "other_bonds_since_the_reactants": "Al140–Br151 formed, and Al134–Br151 parted"}, {"state": "the saddle", "is": "a saddle", "energy_eV": 0.11, "lengths_Å": {"Al136–Br153": 2.56, "O141–H154": 1.44, "Br153–H154": 1.57, "O141–Al111": 2.58, "O141–Al131": 1.86, "O141–Al136": 2.32}, "angles_deg": {"H154–Br153–Al136": 61, "O141–Al136–Br153": 73, "Br153–H154–O141": 148, "Al111–O141–H154": 131, "Al131–O141–H154": 148, "Al136–O141–H154": 69}, "imaginary_wavenumber_per_cm": 441, "stiff_vibrations_per_cm": [1430, 3257], "bonded_neighbours_Å": {"Al111": "O99 1.79, O129 1.82, O101 1.84, O106 1.95, O124 1.96", "Al131": "O146 1.80, O121 1.86, O101 1.86, O141 1.86, O126 1.86", "Al136": "O147 1.77, O130 1.81, O124 1.92, O106 1.93, O141 2.32, Br153 2.56", "O141": "H152 0.99, Al131 1.86, Al136 2.32", "Br153": "H154 1.57, Al136 2.56", "H154": "Br153 1.57"}, "bader_charges_e": {"Al111": 2.5, "Al131": 2.5, "Al136": 2.49, "O141": -1.44, "Br153": -0.45, "H154": 0.38}, "gap_eV": {"r²SCAN+rVV10": 4.26, "HSE06-D3(BJ)": 4.98}, "dipole_e_Å": -0.45, "other_bonds_since_the_reactants": "Al140–Br151 formed, and Al134–Br151 parted"}, {"state": "the path's end", "is": "a minimum", "energy_eV": -0.43, "lengths_Å": {"Al136–Br153": 2.35, "O141–H154": 0.98, "Br153–H154": 2.37, "O141–Al111": 3.43, "O141–Al131": 1.85, "O141–Al136": 3.13}, "stiff_vibrations_per_cm": [1570, 3104, 3404], "bonded_neighbours_Å": {"Al111": "O99 1.78, O129 1.82, O101 1.84, O106 1.93, O124 1.94", "Al131": "O146 1.79, O126 1.82, O141 1.85, O121 1.86, O101 1.89", "Al136": "O130 1.78, O147 1.78, O124 1.97, O106 2.05, Br153 2.35", "O141": "H154 0.98, H152 1.00, Al131 1.85", "Br153": "Al136 2.35", "H154": "O141 0.98"}, "bader_charges_e": {"Al111": 2.49, "Al131": 2.5, "Al136": 2.46, "O141": -1.45, "Br153": -0.77, "H154": 0.69}, "gap_eV": {"r²SCAN+rVV10": 4.29, "HSE06-D3(BJ)": 5.0}, "dipole_e_Å": -0.64, "other_bonds_since_the_reactants": "Al140–Br151 formed, and Al134–Br151 parted"}, {"state": "the surface after the step", "is": "a minimum", "lengths_Å": {"Al136–Br153": 2.51}, "bonded_neighbours_Å": {"Al111": "O99 1.78, O129 1.82, O101 1.83, O124 1.97, O106 1.99", "Al131": "O146 1.79, O126 1.84, O121 1.87, O101 1.87, Br153 2.49", "Al136": "O147 1.76, O130 1.79, O106 1.86, O124 1.94, Br153 2.51", "Br153": "Al131 2.49, Al136 2.51"}, "bader_charges_e": {"Al111": 2.49, "Al131": 2.46, "Al136": 2.47, "Br153": -0.78}, "gap_eV": {"r²SCAN+rVV10": 3.82, "HSE06-D3(BJ)": 4.54}, "band_edges_from_the_vacuum_eV": {"r²SCAN+rVV10": {"highest_filled": -6.51, "lowest_empty": -2.69}, "HSE06-D3(BJ)": {"highest_filled": -7.05, "lowest_empty": -2.51}}, "dipole_e_Å": -0.62, "other_bonds_since_the_reactants": "Al131–Br153 and Al140–Br151 formed, and O110–Al140 and Al134–Br151 parted"}, {"state": "the leaving gas", "is": "a molecule of H₂O", "lengths_Å": {"O141–H154": 0.96}, "stiff_vibrations_per_cm": [1638, 3786, 3889], "bonded_neighbours_Å": {"O141": "H154 0.96, H152 0.96", "H154": "O141 0.96"}, "bader_charges_e": {"O141": -1.25, "H154": 0.63}, "homo_lumo_gap_eV": {"r²SCAN+rVV10": 7.19, "HSE06-D3(BJ)": 7.96}}]}, "structures": {"about": "Positions in Å of the reacting groups and the atoms that hold them, with the vacuum along +z. The minima and saddles are r²SCAN+rVV10's. The slab is periodic in its plane, so two bonded atoms may be printed a cell apart.", "the path's start": "O99 0.66 2.81 11.55; O101 2.37 0.97 12.85; O106 2.75 3.58 12.93; Al111 1.22 2.37 13.22; O121 4.71 1.79 14.07; O124 0.57 4.01 14.10; O126 3.99 -0.73 14.02; O129 -0.20 1.56 14.01; O130 2.20 6.07 14.03; Al131 3.16 0.89 14.52; Al136 2.41 4.33 14.64; O141 2.25 2.40 15.15; O146 1.80 -0.20 14.95; O147 4.15 4.32 14.99; H152 1.57 2.12 15.80; Br153 1.47 5.05 17.06; H154 2.42 4.30 17.83", "the saddle": "O99 0.65 2.82 11.53; O101 2.38 0.99 12.89; O106 2.73 3.57 12.96; Al111 1.20 2.38 13.18; O121 4.71 1.78 14.07; O124 0.61 3.98 14.14; O126 4.00 -0.74 14.03; O129 -0.18 1.56 14.04; O130 2.21 6.10 14.02; Al131 3.18 0.85 14.56; Al136 2.41 4.42 14.66; O141 2.37 2.25 15.48; O146 1.79 -0.23 14.95; O147 4.15 4.30 14.96; H152 1.56 1.84 15.88; Br153 1.93 4.55 17.18; H154 2.42 3.20 16.56", "the path's end": "O99 0.65 2.82 11.52; O101 2.39 1.00 12.93; O106 2.71 3.56 12.99; Al111 1.19 2.39 13.15; O121 4.71 1.77 14.07; O124 0.62 3.96 14.13; O126 4.03 -0.77 14.02; O129 -0.16 1.56 14.05; O130 2.21 6.13 13.99; Al131 3.24 0.77 14.59; Al136 2.38 4.54 14.77; O141 2.80 1.74 16.10; O146 1.79 -0.24 14.93; O147 4.13 4.27 14.98; H152 1.94 1.46 16.53; Br153 1.78 4.53 17.04; H154 3.06 2.62 16.47"}, "notes_on_the_results": {"doubts": ["The path's start lies 0.47 eV above the adsorbed complex. No path up to it was converged, so a higher saddle may lie there.", "By the path's start Br151 has already moved by over 1 Å, with Al140–Br151 formed, and Al134–Br151 parted. No saddle was located for that, and one may lie higher."]}, "run_times": ["search for the lowest product with the learned potential PET-MAD and D3(BJ), 2 runs (152 to 154 atoms): 302 to 400 s each on 16 vCPUs (AMD EPYC, Intel Xeon).", "r²SCAN+rVV10 relaxation in VASP, with the learned potential PET-MAD choosing the steps, 15 runs (150 to 154 atoms): 230 to 1,082 s each on 32 vCPUs (AMD EPYC, Intel Xeon).", "r²SCAN+rVV10 single point in VASP, after a rough start in RPBE, 18 runs (150 to 154 atoms): 201 to 689 s each on 32 vCPUs (AMD EPYC, Intel Xeon).", "r²SCAN+rVV10 relaxation of a molecule in VASP, with the learned potential PET-MAD choosing the steps, 3 runs (2 to 3 atoms): 61 to 100 s each on 8 vCPUs (AMD EPYC).", "r²SCAN+rVV10 single point of a molecule in VASP, after a rough start in RPBE, 3 runs (2 to 3 atoms): 92 to 95 s each on 8 vCPUs (AMD EPYC).", "relaxations with the learned potential PET-MAD and D3(BJ), 2 runs (151 to 152 atoms): 262 to 320 s each on 8 vCPUs (AMD EPYC).", "search for the step's paths with the learned potential PET-MAD and D3(BJ), 2 runs (154 atoms): 3,736 to 11,328 s each on 16 vCPUs (Intel Xeon).", "starts for a second search with the learned potential PET-MAD and D3(BJ), 2 runs (154 atoms): 255 to 446 s each on 8 vCPUs (AMD EPYC).", "searches for saddles and their ends with a learned potential, and not DFT, 2 runs (154 atoms): 63 to 73 s each on one shared H100.", "single points on a second search's paths with the learned potential PET-MAD and D3(BJ), 2 runs (154 atoms): 92 to 97 s each on 4 vCPUs (AMD EPYC, Intel Xeon).", "r²SCAN+rVV10 search for saddles and their ends in VASP, with the learned potential PET-MAD choosing the steps, 2 runs (154 atoms): 3,855 to 4,823 s each on 32 vCPUs (AMD EPYC, Intel Xeon).", "first guesses at the step's saddles with the learned potential PET-MAD and D3(BJ) (154 atoms): 854 s on 16 vCPUs (AMD EPYC).", "relaxations with a learned potential, and not DFT (151 atoms): 35 s on one shared H100.", "checks of the proposed structures with the learned potential PET-MAD and D3(BJ) (154 atoms): 39 s on 8 vCPUs (AMD EPYC).", "rev-vdW-DF2 single point of a molecule in VASP, after a rough start in RPBE, 3 runs (2 to 3 atoms): 32 to 51 s each on 8 vCPUs (AMD EPYC, Intel Xeon).", "RPBE single point of a molecule in VASP, after a rough start in RPBE, 3 runs (2 to 3 atoms): 15 to 27 s each on 8 vCPUs (AMD EPYC, Intel Xeon).", "HSE06-D3(BJ) single point of a molecule in VASP, after a rough start in RPBE, 3 runs (2 to 3 atoms): 22 to 45 s each on 8 vCPUs (AMD EPYC, Intel Xeon).", "rev-vdW-DF2 single point in VASP, after a rough start in RPBE, 7 runs (151 to 154 atoms): 161 to 481 s each on 16 vCPUs (AMD EPYC, Intel Xeon).", "RPBE single point in VASP, after a rough start in RPBE, 7 runs (151 to 154 atoms): 155 to 469 s each on 16 vCPUs (AMD EPYC, Intel Xeon).", "HSE06-D3(BJ) single point in VASP, after a rough start in RPBE, 7 runs (151 to 154 atoms): 370 to 788 s each on 32 vCPUs (AMD EPYC, Intel Xeon).", "r²SCAN+rVV10 force constants by finite differences in VASP, 7 runs (151 to 154 atoms): 4,474 to 9,671 s each on 32 vCPUs (AMD EPYC, Intel Xeon).", "r²SCAN+rVV10 force constants by finite differences in VASP, 3 runs (2 to 3 atoms): 238 to 450 s each on 8 vCPUs (AMD EPYC, Intel Xeon)."]}